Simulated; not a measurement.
{"formula": "Mg2TiRh3", "space_group": "Cmmm", "property": "relaxed structure and formation energy", "method": {"name": "r²SCAN", "program": "dft", "known_error": "On alloys and other crystals with few anions or none in our tests, it missed measured formation enthalpies by 0.05 eV per atom and volumes by 1.5% on average. Its competing phases and elements may have used any of our builds. Put on one zero, their energies agreed within 0.13 meV per atom in nine of ten, but about one magnetic run in fifty ended in another state."}, "notes": ["A learned potential took the relaxation's first steps, and DFT finished it. No distortion of lower symmetry was looked for, except any that an order of spins or orbitals brings, so the crystal may be unstable against one.", "The hull is built from a list of measured and predicted phases of these elements, in the same method. Most of those were relaxed by a learned potential and then loosely by DFT, which in a few left the potential's cell as it was.", "In our tests the cohesive energies of 22 transition metals missed by 0.4 eV per atom on average, and a compound carries its elements' errors in proportion.", "The states at the Fermi level are averaged over about 0.1 eV.", "A label such as Mg1 counts that element's sites, in the structure's order.", "The formation energy is relative to hcp Mg, ω-Ti (lower in r²SCAN than its usual form) and fcc Rh.", "Our list of phases has no other structure of this formula, so none was compared."], "structure": {"cell": {"a": 4.351, "b": 13.027, "c": 6.191}, "sites": [["Mg", "2a", 0, 0, 0], ["Mg", "2d", 0, 0, 0.5], ["Mg", "4i", 0, 0.3333, 0], ["Ti", "4j", 0, 0.337, 0.5], ["Rh", "4l", 0, 0.5, 0.2559], ["Rh", "8n", 0, 0.17, 0.2614]], "relaxed_in": "r²SCAN", "before_relaxation": {"source": "a calculated one from the Alexandria database", "space_group": "Cmmm", "cell": {"a": 4.404, "b": 13.183, "c": 6.186}, "sites": [["Mg", "2a", 0, 0, 0], ["Mg", "2d", 0, 0, 0.5], ["Mg", "4i", 0, 0.3336, 0], ["Ti", "4j", 0, 0.3367, 0.5], ["Rh", "4l", 0, 0.5, 0.2555], ["Rh", "8n", 0, 0.1702, 0.2608]]}}, "values": {"formation_energy_eV_per_atom": -0.755, "energy_above_hull_meV_per_atom": 0, "cohesive_energy_eV_per_atom": 4.83, "band_gap_eV": 0.0, "states_at_fermi_level_per_eV_per_atom": 0.32, "unenhanced_sommerfeld_coefficient_mJ_per_K2_per_mol_of_atoms": 0.75, "density_g_per_cm3": 7.67, "volume_Å3_per_atom": 14.62, "magnetic_order": "none", "dimensions_of_bonding": 3, "is_polar": false, "nearest_neighbours_Å": {"Ti–Rh": 2.61, "Mg–Rh": 2.65}, "neighbours": {"Mg1": "8 Rh (4 at 2.69 and 4 at 2.74 Å) and 6 Mg (4 at 3.07 and 2 at 3.10 Å)", "Mg2": "8 Rh (4 at 2.65 and 4 at 2.66 Å), 4 Ti at 3.04 Å and 2 Mg at 3.10 Å", "Mg3": "8 Rh (2 at 2.67, 2 at 2.69 and 4 at 2.71 Å), 4 Mg at 3.07 Å and 2 Ti at 3.10 Å", "Ti": "8 Rh (2 at 2.61 and 6 at 2.63 Å), 4 Mg (2 at 3.04 and 2 at 3.10 Å) and 2 Ti at 3.14 Å", "Rh1": "2 Ti at 2.61 Å, 6 Mg (2 at 2.65 and 4 at 2.69 Å) and 6 Rh (1 at 3.02, 4 at 3.11 and 1 at 3.17 Å)", "Rh2": "3 Ti at 2.63 Å, 5 Mg at 2.66 to 2.74 Å and 5 Rh (1 at 2.95, 2 at 3.01 and 2 at 3.11 Å)"}, "lowest_mixture_of_other_formulas": [{"formula": "Mg3TiRh4", "space_group": "P4/mmm", "share_of_atoms": 0.667, "formation_energy_eV_per_atom": -0.688, "structure_is_from": "OQMD"}, {"formula": "MgTiRh2", "space_group": "P4/mmm", "share_of_atoms": 0.333, "formation_energy_eV_per_atom": -0.838, "structure_is_from": "OQMD"}], "energy_above_that_mixture_meV_per_atom": -17}, "notes_on_the_results": {"notes": ["The relaxed crystal is itself among the listed phases, one from Alexandria.", "No lower state came from starting with parallel or opposed spins."]}, "run_times": {"relaxation_and_ground_state": ["The learned potential PET-MAD, first guess at the structure, which DFT may not use (12 atoms): 15 s on 4 vCPUs (AMD EPYC).", "r²SCAN single point, 7 runs (12 atoms): from 12 s (192 k-points, light settings) to 29 s (192 k-points, spin-polarised, light settings) on 4 vCPUs (AMD EPYC), summing to 2.5 min.", "r²SCAN single point, 4 runs (24 atoms, 96 k-points, spin-polarised, light settings): 15 to 24 s each on 16 vCPUs, summing to 72 s.", "r²SCAN relaxation, 2 runs (12 atoms): 11 s (216 k-points, 5 steps) and 16 s (480 k-points, 4 steps) on 16 vCPUs (AMD EPYC).", "r²SCAN single point with band energies (12 atoms, 270 k-points, bands at 238 k-points): 11 s on 16 vCPUs (AMD EPYC).", "Together these used 40 vCPU-minutes."]}}